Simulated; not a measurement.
{"formula": "KNbS2", "space_group": "P6_3/mmc", "property": "point defect", "of": {"defect": "Nb vacancy"}, "method": {"name": "HSE06 supercell at one k-point, with the atoms held where r²SCAN left them after a search in PBEsol, and corrected for its size", "program": "VASP 6.6.1, with our DFT code for the band gap and the permittivities, and pydefect 0.10.1 for the correction"}, "notes": ["Charges from +3 to −3 were calculated, in a supercell of 72 atoms whose images lie 10.4 Å apart. There, at one mean-value k-point, away from Γ, VASP relaxed 21 defect structures with PBEsol, and then, with r²SCAN, the best at each charge that the defect held. A relaxation stops, often at its first step in the second functional, once it is predicted to gain under 4 meV more in the first or 8 meV in the second, and that gain is counted. One that runs out of steps may have up to 50 meV left. The size correction (after Kumagai and Oba) uses a static permittivity of 7.4 to 13.8 by axis.", "Each charge's spin was chosen at a k-point that splits degenerate levels, and in PBEsol unless another came close there, so a higher one may be the true one."], "caution": "Some of these results are doubtful; see the notes after them.", "values": {"host_band_gap_eV": 1.29, "stable_charges": [0, -1, -2], "further_charges_may_be_stable": true, "transition_levels": [{"charges": "0/-1", "above_valence_band_eV": 0.23, "below_conduction_band_eV": 1.06}, {"charges": "-1/-2", "above_valence_band_eV": 0.9, "below_conduction_band_eV": 0.38}]}, "structure": {"cell": {"a": 3.463, "c": 15.542}, "sites": [["K", "2a", 0, 0, 0], ["Nb", "2b", 0, 0, 0.25], ["S", "4f", "1/3", "2/3", 0.1512]], "relaxed_in": "r²SCAN", "starting_structure": "a calculated one from the Materials Project"}, "ground_state": {"method": "r²SCAN", "program": "our DFT code", "energy_above_hull_meV_per_atom": 0, "magnetic_order": "none"}, "notes_on_the_results": {"notes": ["VASP then ran HSE06 on five of the defect's structures and on the perfect cell, with the atoms held. Those are the states that were stable in r²SCAN or might become so, and the hybrid hasn't tested any other charge. The valence-band top is the perfect cell's highest level, moved by r²SCAN's step from its k-point to the true top, and the gap of 1.3 eV is HSE06's by our DFT code.", "As the Fermi level rises through the gap, the defect's charge goes from 0 to −1, then −2. (0/−1) lies 0.23 eV above the valence-band top and 1.06 eV below the conduction-band bottom. (−1/−2) lies 0.90 eV above the valence-band top and 0.38 eV below the conduction-band bottom. No positive state was found to be stable in the gap (though the crossing (+1/0) lies only 0.32 eV inside the valence band).", "Counting from the valence-band top, the study from r²SCAN's energies, in the same gap, has (0/−1) at 0.23 eV; (−1/−2) at 0.91 eV.", "At a charge of 0, with one unpaired electron and 69% of the atoms' spin on three Nb, its 6 nearest S (at first 2.52 Å away) move about 0.15 Å outwards. At a charge of −1, with two unpaired electrons and 86% of the atoms' spin on six Nb, its 6 nearest S (at first 2.52 Å away) move about 0.1 Å outwards. At a charge of −2, with one unpaired electron and 89% of the atoms' spin on six Nb, its 6 nearest S (at first 2.52 Å away) move about 0.1 Å outwards.", "The study in r²SCAN has these doubts, which the hybrid hasn't tested. Two or more of the vacancy's holes can bond the anions around it in many ways, and the search began from few of those. In our tests on cations' vacancies a wider one lowered some states by over 1 eV, and changed the stable charges of 25 of 38, mostly by adding a positive one low in the gap. So at the charges that hold that many holes the energy may be too high, and a stable charge or a level may be missing or wrong.", "In r²SCAN another spin lay about as low at a charge of −2. The hybrid wasn't run with that spin, so such a charge may be more stable than it seems here.", "Another form of this crystal is 5 meV per atom lower, so this one may be unstable to a distortion that this supercell can't hold.", "The remaining notes are on the crystal's structure and ground state.", "At its size, the gap in r²SCAN is typically 20 to 40% too narrow, by our tests, and can be under half the real one."], "on_the_method": {"known_error": "This sort of defect wasn't checked systematically, but donors' levels deeper than 0.1 eV were 0.3 eV from measured ones on average, and anion vacancies' 0.5 eV."}}, "run_times": {"this_property": ["Our DFT code, r²SCAN single point (8 atoms, 98 k-points): 5 s on 4 vCPUs (Intel Xeon).", "Our DFT code, HSE06 single point with band energies (8 atoms, 128 k-points, bands at 5 k-points): 59 s on 16 vCPUs (Intel Xeon).", "Our DFT code, r²SCAN single point with band energies (8 atoms, 162 k-points, bands at 4 k-points): 7 s on 4 vCPUs (Intel Xeon).", "Our DFT code, r²SCAN DFPT Γ-point phonons, permittivity and Born charges with their ground state (8 atoms, 162 k-points, further k-points of its own for the field's response): 16 s on 16 vCPUs (AMD EPYC).", "pydefect, finite-size charge corrections, 29 runs: 2 to 3 s each on 4 vCPUs (AMD EPYC), summing to 74 s.", "Its runs, timed or not, include those on the perfect crystal, and the semilocal search for the defect's structures."]}}